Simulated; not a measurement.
{"formula": "Rb3OsCl8", "space_group": "P6_3mc", "property": "magnetic ground state among collinear orders", "method": {"name": "r²SCAN+rVV10", "program": "dft", "known_error": "On insulators without a U in our tests, it told rightly whether a magnet has a net moment or is an antiferromagnet in 124 of 135, missed measured ordered moments by 0.4 μB on average, and gave an order to 9 of 22 that really have none. Its competing phases and elements may have used any of our builds. Put on one zero, their energies agreed within 0.13 meV per atom in nine of ten, but about one magnetic run in fifty ended in another state."}, "notes": ["The moments are spins alone, and a site's is that within a sphere whose radius is about 0.4 of its atom's shortest bond. That holds only a third to three quarters of a 4d or 5d ion's spin.", "A label such as Cl2 counts that element's sites, in the structure's order.", "The values with spin–orbit coupling rest on a further run, with no atom moved and the spins started along c. All the others leave it out.", "The ground state's two gaps alone don't show whether spin–orbit coupling has inverted the bands.", "Without a U, the gap in r²SCAN+rVV10 of a compound with moments on an open d shell can be several times too narrow.", "With spin–orbit coupling a gap in r²SCAN+rVV10 is usually too narrow, unless the bands are inverted, so it needn't be nearer the real one than the gap without.", "The magnetic orders were compared without spin–orbit coupling, which is strong on Os, and can change which is lowest."], "caution": "Some of these results are doubtful; see the notes after them.", "values": {"magnetic_order": "ferromagnetic", "kind_of_order_is_decided_in_this_method": false, "net_moment_μB_per_formula_unit": 3.0, "magnetisation_T": 0.1, "site_moments_μB": {"Os": 1.56, "Cl2": 0.14, "Cl3": 0.09, "Cl4": 0.1}, "with_spin_orbit": {"sizes_of_spin_moments_μB": {"Os": 1.51}, "net_spin_moment_μB_per_formula_unit": 2.9}, "without_it_on_the_same_k_points": {"sizes_of_spin_moments_μB": {"Os": 1.57}, "net_spin_moment_μB_per_formula_unit": 3.0}, "list_of_orders": [{"order": "parallel spins", "energy_meV_per_magnetic_atom": 0}, {"order": "spins opposed in half of the Os–Os pairs at 7.03 Å", "energy_meV_per_magnetic_atom": 0.4}, {"order": "spins opposed in 1/3 of the Os–Os pairs at 7.03 Å", "energy_meV_per_magnetic_atom": 0.7}, {"order": "spins opposed in 2/3 of the Os–Os pairs at 7.03 Å", "energy_meV_per_magnetic_atom": 1.8}, {"order": "spins opposed in all of the Os–Os pairs at 7.03 Å", "energy_meV_per_magnetic_atom": 3.4}]}, "structure": {"cell": {"a": 9.559, "c": 8.709}, "sites": [["Rb", "6c", 0.1525, 0.8475, 0], ["Os", "2b", "1/3", "2/3", 0.4524], ["Cl", "2a", 0, 0, 0.2537], ["Cl", "2b", "1/3", "2/3", 0.9466], ["Cl", "6c", 0.219, 0.781, 0.6067], ["Cl", "6c", 0.4478, 0.5522, 0.3022]], "relaxed_in": "r²SCAN+rVV10", "starting_structure": "a calculated one from the Alexandria database"}, "ground_state": {"method": "r²SCAN+rVV10", "program": "dft", "energy_above_hull_meV_per_atom": 41}, "notes_on_the_results": {"notes": ["By their coarse meshes of k-points, the list's energies can be several meV off.", "The magnetic order is undecided, since the lowest states are too close to rank with confidence. One of them has opposed spins and no net moment, and the values are for another.", "This is the lowest state found from six collinear starts. The list's distances and energies, per Os, are from rougher runs with fewer k-points, on the structure relaxed from parallel spins. With the full k-points, and relaxed only where that promised a gain, the best other state (spins opposed in 1/3 of the pairs at 7.03 Å) lies 0.7 meV per Os higher. The gap depends on the order: in r²SCAN+rVV10 and on the same k-points, another state, with opposed spins and no net moment, has a gap that is 0.05 eV wider. In the rougher runs, an opposed order at +0.4 meV per Os has a gap in r²SCAN+rVV10 that is 0.22 eV wider than parallel spins'. The list leaves out the state without moments, which lies at +958."]}}